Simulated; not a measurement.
{"formula": "LuOsB2", "space_group": "Pnma", "property": "optical response and colour of a metal", "method": {"name": "r²SCAN", "program": "dft", "known_error": "In our tests on 21 metals, its reflectance near 633 nm missed the measured one by 4 percentage points in the median, but by 19 to 28 in copper, TiN and AuAl₂, and in an earlier test by 38 in VN."}, "notes": ["The spectrum is that of independent particles, without local fields or spin–orbit coupling. The free electrons' damping isn't calculated, but taken as 0.1 eV. The transitions between bands are smeared by 0.1 eV, and their lifetimes, which would smooth peaks and dips, are left out.", "A reflectance is a flat surface's at normal incidence, and the colour is that of its mirror reflection in daylight. They and ε are means over polarisations. The film is free-standing and has that mean ε, and the sunlight is AM1.5G. The sphere is far smaller than the wavelength, and a value for a range is a mean over photon energy.", "The lowest plasmon is taken as the first energy at which ε₁ rises through zero with an ε₂ under 2, or under 5 if that zero is sharp. The strongest peak of energy loss can lie far higher. Over 8 eV ε₁ often grazes zero, so the plasmon can be many eV wide, and another zero could have counted. Its energy hasn't been tested against measurement."], "structure": {"cell": {"a": 5.778, "b": 5.244, "c": 6.282}, "sites": [["Lu", "4c", 0.01, 0.25, 0.1676], ["Os", "4c", 0.1769, 0.25, 0.6801], ["B", "8d", 0.1413, 0.5814, 0.4627]], "relaxed_in": "r²SCAN", "starting_structure": "a calculated one from the Materials Project"}, "values": {"unscreened_plasma_energy_of_free_electrons_eV": 2.02, "least_unscreened_plasma_energy_over_polarisations_eV": 1.86, "polarisation_of_plasmon_and_onset": "along a", "lowest_plasmon_eV": 21.32, "interband_onset_eV": null, "reflectance_percent": {"450 nm": 46, "550 nm": 47, "633 nm": 50, "650 nm": 49}, "permittivity_at_633_nm": {"ε1": 12, "ε2": 21}, "interband_ε2": {"0.5 eV": 52, "0.75 eV": 29, "1 eV": 17, "1.25 eV": 14, "1.5 eV": 21, "2 eV": 22, "3 eV": 13, "5 eV": 10}, "colour_CIELAB": {"L*": 75, "a*": 2, "b*": 2, "C*": 3}, "sunlight_absorbed_by_an_opaque_piece_percent": 52, "daylight_through_a_10_nm_film_percent": 24, "width_of_hyperbolic_range_eV": 0.0, "absorption_of_a_small_sphere_in_water_um2_per_um3": {"400 to 700 nm": 12, "700 to 1350 nm": 4.4}, "mean_interband_ε2_from_800_to_2500_nm": 24}, "ground_state": {"method": "r²SCAN", "program": "dft", "energy_above_hull_meV_per_atom": 0, "magnetic_order": "none"}, "notes_on_the_results": {"notes": ["The free electrons' plasma energy is 2.02 eV (2.2 along a, 2.0 along b and 1.9 along c). The plasmon is given for light polarised along a, where the crystal conducts best. That polarisation's ε₁ first rises through zero at 0.36 eV, but with an ε₂ of 45 that is too damped to count as a plasmon. The lowest zero that is sharp, or has little loss, is the plasmon at 21.32 eV.", "Up to 8 eV, the mean ε₂ of the transitions between bands has a local peak of 22 at 1.6 eV. For light polarised along a, the ε₂ of the transitions between bands is already over 1 at 0.3 eV, the lowest energy that is looked at, so no onset is given. A clear window, in which it stays under 1 just above the plasmon, is looked for only where the plasmon lies under 5 eV.", "At 633 nm, depending on the polarisation, it reflects 51% along a, 53% along b and 46% along c, a contrast of 6 points by the unrounded values.", "The absorption of a small sphere of it in water has no strong, clear peak between 0.5 and 5 eV, but rises to 41 μm² per μm³ by 5 eV. The sphere's plasmon needs ε₁ near −3.5 and a small ε₂.", "From 5.96 eV to 7.22 eV, ε₁ is negative for one polarisation and positive for another, and that is the widest of several such stretches. But to count as hyperbolic it has to be larger in size than ε₂ in both, and no such range is 0.05 eV wide. Within that stretch it comes nearest at 6.24 eV, where ε is −1.3 + 9.6i along a, 2.4 + 7.9i along b and 1.7 + 7.7i along c."]}, "run_times": {"this_property": ["r²SCAN single point with independent-particle optics (16 atoms, 300 k-points, 102 empty bands): 60 min on 4 vCPUs (AMD EPYC)."]}}